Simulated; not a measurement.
{"formula": "NaZnScCl6", "space_group": "P-31c", "property": "spin–orbit splittings at the band edges", "method": {"name": "r²SCAN with spin–orbit coupling", "program": "dft", "known_error": "In our tests on 11 semiconductors with no atom heavier than tellurium, r²SCAN's split-off energies were typically 5% under the measured ones (in Carrier and Wei, arXiv:cond-mat/0403409), while its gaps are usually too narrow, and its spin splittings have had only one test against measurement (Sakano et al., arXiv:1205.3005)."}, "notes": ["The bands, and so the gap, were made self-consistent with spin–orbit coupling, with no atom moved.", "The crystal has an inversion, which with time reversal keeps every level twofold, so no band's spins are split.", "The remaining notes are on the crystal's structure and ground state.", "The gap of a halide in r²SCAN+rVV10 is typically 25 to 35% too narrow, by our tests."], "structure": {"cell": {"a": 6.33, "c": 12.062}, "sites": [["Na", "2b", 0, 0, 0], ["Zn", "2c", "1/3", "2/3", 0.25], ["Sc", "2d", "2/3", "1/3", 0.25], ["Cl", "12i", 0.0039, 0.3609, 0.1335]], "relaxed_in": "r²SCAN+rVV10", "starting_structure": "a calculated one from the Alexandria database"}, "values": {"r²SCAN_gap_without_the_coupling_eV": 4.2, "r²SCAN_gap_with_the_coupling_eV": 4.18, "valence_top_at": "Γ", "conduction_bottom_at": "Γ", "valence_spin_splitting_meV": 0, "valence_spin_splitting_coefficient_α_eV_Å": 0, "conduction_spin_splitting_meV": 0, "conduction_spin_splitting_coefficient_α_eV_Å": 0}, "ground_state": {"method": "r²SCAN+rVV10", "program": "dft", "energy_above_hull_meV_per_atom": 9, "magnetic_order": "none"}, "notes_on_the_results": {"notes": ["Without the coupling, neither edge is a threefold level that lies clear of the other bands, so no split-off energy is given."]}, "run_times": {"this_property": ["r²SCAN single point, 2 runs (18 atoms): 8 s (32 k-points) and 13 s (108 k-points) on 4 vCPUs (Intel Xeon).", "r²SCAN single point with band energies, 2 runs (18 atoms, 32 k-points): 7 s (bands at 27 k-points) and 9 s (bands at 39 k-points) on 16 vCPUs (Intel Xeon).", "r²SCAN+SOC single point with band energies (18 atoms, 32 k-points, with a search for the band edges over many further k-points): 22 s on 16 vCPUs (Intel Xeon).", "Together these used 12 vCPU-minutes."]}}